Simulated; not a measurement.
{"formula": "NiPd3P2", "space_group": "Ibam", "property": "orbital make-up of the electronic states", "method": {"name": "r²SCAN, with Löwdin's projections of the states", "program": "our DFT code", "known_error": "In our tests on 61 crystals, our DFT code and VASP agreed within 0.05 eV on a centre and 1 point on a share nine times in ten, but another choice of orbitals often changes a share by 10 to 60% of itself, and typically moves a centre by 0.1 eV, or by 0.3 for an early metal's d and 0.7 for a metal's p."}, "notes": ["Our DFT code projects the states on free atoms' orbitals, made orthogonal by Löwdin's method, and our own script averages over energy, so counts and shares are approximate.", "A shell's centre is the mean energy of the middle 80% of its filled states, over all its element's atoms, and its marks are the means around their 10% and 90% points. Its count includes its share of the bonds, so a formally empty shell has one too.", "Energies are from the Fermi level, and states are counted down to −12 eV, or −17 for P 3p. A shell may have gaps between its marks, so its centre is a mean and needn't be a level. Weight in a distant band can pull a mark far out, and the centre too.", "Densities of states are of both spins, and are converged to about 5%, except beside narrow peaks and in dips. Those at the Fermi level are averaged over about 0.1 eV, so beside a steep edge they take in its tail.", "The rest of the states lies in shells that aren't named, such as most elements' outer s, or in no orbital, as between the atoms. Most metals' empty p shells aren't projected on, so their neighbours' counts and shares take in part of that weight."], "structure": {"cell": {"a": 5.718, "b": 11.557, "c": 5.113}, "sites": [["Ni", "4a", 0, 0, 0.25], ["Pd", "4b", 0.5, 0, 0.25], ["Pd", "8j", 0.2048, 0.1877, 0], ["P", "8j", 0.2224, 0.8826, 0]], "relaxed_in": "r²SCAN", "starting_structure": "a calculated one from the Alexandria database"}, "values": {"filled_shells": {"Ni 3d": {"electrons_per_atom": 8.8, "centre_eV": -2.98, "lower_mark_eV": -5.2, "upper_mark_eV": -1.5}, "Pd 4d": {"electrons_per_atom": 9.1, "centre_eV": -3.74, "lower_mark_eV": -6.2, "upper_mark_eV": -1.9}, "P 3p": {"electrons_per_atom": 3.6, "centre_eV": -5.46, "lower_mark_eV": -7.4, "upper_mark_eV": -1.3}}, "states_at_the_fermi_level_per_eV_per_atom": 0.53, "mean_states_per_eV_per_atom_in_ranges_from_the_fermi_level": {"−1.5 to 0 eV": 0.39, "−0.3 to 0 eV": 0.46, "0 to 0.3 eV": 0.55, "0 to 1.5 eV": 0.52}, "shares_at_the_fermi_level_percent": {"P 3p": 32, "Pd 4d": 32, "Ni 3d": 20, "the rest": 16}, "states_at_the_fermi_level_per_eV_per_atom_of_its_element": {"Ni 3d": 0.64, "Pd 4d": 0.33, "P 3p": 0.51}}, "ground_state": {"method": "r²SCAN", "program": "our DFT code", "energy_above_hull_meV_per_atom": 79, "magnetic_order": "none"}, "notes_on_the_results": {"notes": ["Within 1.5 eV of the Fermi level the density of states, per eV and atom and averaged over about 0.1 eV, is highest (0.65) at the lower end of that range. Within 1.5 eV of the Fermi level it is lowest (0.29) at −0.50 eV."]}, "run_times": {"this_property": ["Our DFT code, r²SCAN single point with density of states (12 atoms, 8×8×8 k-mesh, 14×14×14 k-mesh for the density of states): 1.9 min on 16 vCPUs (Intel Xeon)."]}}